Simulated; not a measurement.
{"formula": "Rb2KCdBr5", "space_group": "I4/mcm", "property": "band gap", "method": {"name": "HSE06, without phonons or spin–orbit coupling, but for the values that name the coupling", "program": "dft"}, "notes": ["Coordinates of k are in the reciprocal axes of the conventional cell."], "values": {"band_gap_eV": 4.06, "gap_type": "indirect", "valence_top_at": "zone-boundary point k = (0, 0, 1)", "conduction_bottom_at": "Γ", "least_direct_gap_eV": 4.16, "least_direct_gap_at": "Γ", "band_gap_with_spin_orbit_eV": 4.0}, "structure": {"cell": {"a": 8.861, "c": 15.767}, "sites": [["Rb", "8h", 0.1498, 0.6498, 0], ["K", "4a", 0, 0, 0.25], ["Cd", "4b", 0, 0.5, 0.25], ["Br", "4c", 0, 0, 0], ["Br", "16l", 0.1621, 0.6621, 0.3513]], "relaxed_in": "r²SCAN+rVV10", "starting_structure": "a calculated one from the Alexandria database"}, "ground_state": {"method": "r²SCAN+rVV10", "program": "dft", "energy_above_hull_meV_per_atom": 48, "band_gap_eV": 3.4, "magnetic_order": "none"}, "notes_on_the_results": {"notes": ["The gap with spin–orbit coupling is HSE06's, less the 0.06 eV that the coupling takes from the gap in r²SCAN on this structure."], "on_the_method": {"known_error": "In our tests on ten ionic halides to which it gave 4 to 6 eV, HSE06 was 1.1 to 2.6 eV narrower than the measured band gap."}}, "run_times": {"this_property": ["HSE06 single point with band energies (18 atoms, 16 k-points, bands at 2 k-points): 27 s on 16 vCPUs (Intel Xeon).", "r²SCAN single point, 2 runs (18 atoms): 14 s (16 k-points) and 30 s (75 k-points) on 4 vCPUs (Intel Xeon).", "r²SCAN single point with band energies (18 atoms, 16 k-points, bands at 38 k-points): 19 s on 16 vCPUs (Intel Xeon).", "r²SCAN single point with band energies, 2 runs (18 atoms, 16 k-points): 14 s (bands at 6 k-points) and 25 s (bands at 12 k-points) on 4 vCPUs (Intel Xeon).", "r²SCAN+SOC single point with band energies (18 atoms, 16 k-points, with a search for the band edges over many further k-points): 34 s on 16 vCPUs (Intel Xeon).", "Together these used 27 vCPU-minutes.", "Of these, the runs added for a study of the band edges with spin–orbit coupling (methods run: r²SCAN, r²SCAN+SOC) used 20 vCPU-minutes.", "A calculation may also rest on runs that weren't added for it."]}}